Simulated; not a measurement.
{"formula": "Bi2AsTe", "space_group": "R-3m", "property": "electron–phonon coupling and superconductivity", "method": {"name": "Harmonic phonons and their coupling to the electrons by linear response in PBEsol, with spin–orbit coupling, and then the isotropic Eliashberg equations, with an assumed μ* of 0.13, the conventional value (arXiv:cond-mat/9604124), which we take at the phonons' root mean square energy", "program": "dft", "known_error": "In our tests on 11 heavy superconductors it gave 0.4 to 3.4 times the measured transition temperatures, and typically 0.8 times."}, "notes": ["The mesh of phonons stands for a supercell 12 Å wide. The electrons' smearing of 0.4 eV, with which the phonons were calculated, can hide a weak charge-density wave. For the sums over the Fermi surface, the phonons and their coupling were interpolated onto a much denser mesh.", "Our own script gets the gap at 0 K, which is Δ and not 2Δ, from the isotropic transition by Mitrović's fit, the coherence length from that gap, and the penetration depth from λ and the plasma energy, as means over directions for a crystal without defects.", "It's in PBEsol since we don't run r²SCAN's linear response with spin–orbit coupling."], "caution": "Some of these results are doubtful; see the notes after them.", "structure": {"cell": {"a": 4.495, "c": 20.328}, "sites": [["Bi", "6c", 0, 0, 0.2602], ["As", "3a", 0, 0, 0], ["Te", "3b", 0, 0, 0.5]], "relaxed_in": "r²SCAN+rVV10", "starting_structure": "a calculated one from the Alexandria database"}, "values": {"electron_phonon_coupling_lambda": 0.87, "lambda_by_the_element_that_moves": {"Bi": 0.46, "As": 0.16, "Te": 0.24}, "three_lowest_branches_share_of_lambda_percent": 32, "most_strongly_coupled_share_of_the_zone_that_gives_half_of_lambda_percent": 45, "superconducting_temperature_K": 3.9, "superconducting_temperature_at_other_mu_star_K": {"0.10": 4.9, "0.16": 3.0}, "superconducting_temperature_anisotropic_K": 4.1, "superconducting_temperature_by_mcmillans_formula_K": 4.1, "superconducting_temperature_by_allen_and_dynes_formula_K": 4.3, "superconducting_gap_meV": 0.63, "gap_spread_percent": 36, "london_penetration_depth_nm": 43, "coherence_length_nm": 170, "sommerfeld_coefficient_with_phonon_enhancement_mJ_per_K2_per_mol_of_formula_units": 8.8, "states_of_both_spins_at_fermi_level_per_eV_per_atom": 0.5, "plasma_energy_eV": 6.3, "root_mean_square_fermi_speed_1e6_m_per_s": 0.95, "coupling_weighted_logarithmic_mean_phonon_energy_meV": 7.7, "coupling_weighted_root_mean_square_phonon_energy_meV": 9.4, "lambda_times_mean_square_phonon_energy_meV2": 78, "phonon_energy_below_which_half_of_lambda_lies_meV": 8.8, "highest_phonon_energy_meV": 17}, "ground_state": {"method": "r²SCAN+rVV10", "program": "dft", "energy_above_hull_meV_per_atom": 95, "magnetic_order": "none"}, "notes_on_the_results": {"notes": ["A separate calculation in r²SCAN, without spin–orbit coupling, found an imaginary harmonic phonon, of 3.9i meV. So the crystal may distort, or its softest phonons may depend much on the method or the meshes, and these values may be well off.", "The values aren't for the structure given, but for the one to which it relaxes again in PBEsol without dispersion forces or spin–orbit coupling, where its volume is 1.5% smaller.", "The anisotropic transition temperature is from equations that let the gap vary over the Fermi surface, and follow the density of states away from the Fermi level. At a quarter of that temperature, the middle 90% of the states at the Fermi level have gaps of 0.53 to 0.76 meV, a spread of 36% of their mean.", "With an eighth of the points on the mesh for the Fermi surface, λ comes out within 1%, and the transition within 0.1 K. The full mesh's density of states is within 3% of the converged one. The phonons' own mesh wasn't refined. At q = (0, 0, 1.5) and q = (0.5, 0, 0.5) in the reciprocal axes of the cell that is given, where a distortion would double the primitive cell, the phonons are merely interpolated, so an instability there could be missed.", "The remaining notes are on the crystal's structure and ground state.", "Spin–orbit coupling takes the ground state's density of states at the Fermi level from 0.54 to 0.41 per eV per atom."]}, "run_times": {"this_property": ["PBEsol single point (4 atoms, 108 k-points): 6 s on 4 vCPUs (Intel Xeon).", "PBEsol relaxation (4 atoms, 338 k-points, 4 steps): 13 s on 4 vCPUs (Intel Xeon).", "PBEsol relaxation (4 atoms, 2,048 k-points, 5 steps): 9 s on 16 vCPUs (AMD EPYC).", "PBEsol+SOC DFPT electron–phonon coupling with its ground state, Boltzmann resistivity and Eliashberg equations (4 atoms, 432 k-points, 16-point q-mesh, 8,192-point fine k- and q-mesh): 20 min on 60 vCPUs (Intel Xeon).", "Together these used 20 vCPU-hours."]}}